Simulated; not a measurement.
{"formula": "YNiGe3", "space_group": "I4mm", "property": "orbital make-up of the electronic states", "method": {"name": "r²SCAN, with Löwdin's projections of the states", "program": "our DFT code", "known_error": "In our tests on 61 crystals, our DFT code and VASP agreed within 0.05 eV on a centre and 1 point on a share nine times in ten, but another choice of orbitals often changes a share by 10 to 60% of itself, and typically moves a centre by 0.1 eV, or by 0.3 for an early metal's d and 0.7 for a metal's p."}, "notes": ["Our DFT code projects the states on free atoms' orbitals, made orthogonal by Löwdin's method, and our own script averages over energy, so counts and shares are approximate.", "A shell's centre is the mean energy of the middle 80% of its filled states, over all its element's atoms, and its marks are the means around their 10% and 90% points. Its count includes its share of the bonds, so a formally empty shell has one too.", "Energies are from the Fermi level, and states are counted down to −12 eV, or −17 for Y 4d, Ge 4s and Ge 4p. A shell may have gaps between its marks, so its centre is a mean and needn't be a level. Weight in a distant band can pull a mark far out, and the centre too.", "Densities of states are of both spins, and are converged to about 5%, except beside narrow peaks and in dips. Those at the Fermi level are averaged over about 0.1 eV, so beside a steep edge they take in its tail.", "The rest of the states lies in shells that aren't named, such as most elements' outer s, or in no orbital, as between the atoms. Most metals' empty p shells aren't projected on, so their neighbours' counts and shares take in part of that weight.", "The d shell of Y is wide enough to take in part of the neighbours' states, so its weight in the filled states and at the Fermi level can be too high."], "structure": {"cell": {"a": 4.318, "c": 9.539}, "sites": [["Y", "2a", 0, 0, 0], ["Ni", "2a", 0, 0, 0.3336], ["Ge", "2a", 0, 0, 0.5725], ["Ge", "4b", 0, 0.5, 0.2369]], "relaxed_in": "r²SCAN", "starting_structure": "a guess, made by putting other elements into another crystal's structure, and relaxing or resizing it with learned potentials"}, "values": {"filled_shells": {"Y 4d": {"electrons_per_atom": 2.1, "centre_eV": -3.53, "lower_mark_eV": -9.4, "upper_mark_eV": -0.8}, "Ni 3d": {"electrons_per_atom": 8.9, "centre_eV": -2.85, "lower_mark_eV": -4.3, "upper_mark_eV": -1.6}, "Ge 4s": {"electrons_per_atom": 1.4, "centre_eV": -8.99, "lower_mark_eV": -12.3, "upper_mark_eV": -3.1}, "Ge 4p": {"electrons_per_atom": 2.8, "centre_eV": -4.11, "lower_mark_eV": -9.1, "upper_mark_eV": -1.2}}, "states_at_the_fermi_level_per_eV_per_atom": 0.2, "mean_states_per_eV_per_atom_in_ranges_from_the_fermi_level": {"−1.5 to 0 eV": 0.32, "−0.3 to 0 eV": 0.27, "0 to 0.3 eV": 0.18, "0 to 1.5 eV": 0.5}, "shares_at_the_fermi_level_percent": {"Ge 4p": 43, "Y 4d": 20, "Ni 3d": 19, "Ge 4s": 12, "the rest": 6}, "states_at_the_fermi_level_per_eV_per_atom_of_its_element": {"Y 4d": 0.2, "Ni 3d": 0.19, "Ge 4s": 0.039, "Ge 4p": 0.14}}, "ground_state": {"method": "r²SCAN", "program": "our DFT code", "energy_above_hull_meV_per_atom": 111, "magnetic_order": "none"}, "notes_on_the_results": {"notes": ["Within 1.5 eV of the Fermi level the density of states, per eV and atom and averaged over about 0.1 eV, is highest (0.83) at +0.75 eV. Within 1.5 eV of the Fermi level it is lowest (0.18) at +0.15 eV.", "The remaining notes are on the crystal's structure and ground state.", "The crystal lies 111 meV per atom above another structure of this formula, one from the Materials Project in space group Cmmm."]}, "run_times": {"this_property": ["Our DFT code, r²SCAN single point with density of states (5 atoms, 9×9×9 k-mesh, 17×17×17 k-mesh for the density of states): 44 s on 4 vCPUs (AMD EPYC)."]}}